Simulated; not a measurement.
{"title": "H₂O breaking the last Si–Si back bond of (*Si)SiF₃, on Si(111), with one F on each top Si atom (after 2 F₂)", "sort": "cleavage of the last back bond", "process": "chemical etching, by neutral molecules or atoms in a vacuum, with no ions, light or solvent", "equation": "(*Si)SiF₃ + H₂O(g) → *SiH + SiF₃(OH)(g)", "notation": "A star marks an atom that is bound to the rest of the solid, a dot a dangling bond, and (g) one molecule or atom in the gas.", "surface": "Si(111), with one F on each top Si atom. The surface had already been through (*Si)₃SiF + F₂(g) → (*Si)₂SiF₂ + *SiF. Then came (*Si)₂SiF₂ + F₂(g) → (*Si)SiF₃ + *SiF. Each earlier step gave the lowest such product that a search found, whatever its barrier. A freer search of one of those steps ended with another bond broken, and the search for this step didn't start from that form, whatever its energy.", "molecules": ["H₂O, water"], "series": [{"series": "A molecule breaks one of a surface atom's bonds (the proton's relay: none; the surface: Si(111), with one F on each top Si atom; the site: 1; the bond: to *Si (a back bond); the atom's end groups: F₃; the atom's bonds to the solid: 1; the earlier steps: 2 × F₂)", "what_changes": "the etchant", "here": "H₂O"}, {"series": "A molecule breaks one of a surface atom's bonds (the etchant: H₂O; the proton's relay: none; the atom's end groups: F₃; the atom's bonds to the solid: 1; the earlier steps: 2 × F₂; the kind of bond: one to the solid)", "what_changes": "the surface and its site", "here": "Si(111), with one F on each top Si atom; site 1; (*Si)SiF₃; bond to *Si (a back bond)"}, {"series": "A molecule breaks one of a surface atom's bonds (the etchant: H₂O; the proton's relay: none; the surface: Si(111), with one F on each top Si atom; the site: 1; the atom's end groups at first: F; the kind of bond: one to the solid; the earlier steps' gas: F₂)", "what_changes": "the number of earlier steps on that atom", "here": "2, (*Si)SiF₃, bond to *Si (a back bond)"}, {"series": "A molecule breaks one of a surface atom's bonds (the etchant: H₂O; the proton's relay: none; the surface: Si(111), with one X on each top Si atom; the site: 1; the bond: to *Si (a back bond); the atom's end groups: X₃; the atom's bonds to the solid: 1; the earlier steps: 2 × X₂)", "what_changes": "the halogen X", "here": "F"}], "method": {"slab": "The slab was cut from the bulk crystal, with 3 bilayers and an H-capped back. The lowest bilayer and its H are held. For this record DFT relaxed all but the 27 held atoms of the slab's 76 (Si₅₄H₉F₁₃), in a periodic cell of 11.53 by 11.53 Å at 120° (1.15 nm²) that is 27.5 Å high. The cell's sides and the held atoms' places were set beforehand, with our DFT code, another plane-wave PAW code.", "dft": "Plane-wave PAW DFT in VASP 6.6.1, with a cutoff of 500 eV, a 2×2 mesh of k-points shifted from Γ by 0.5 and 0.5 of a step, Gaussian smearing of 0.01 eV and a dipole correction. Each gas is one molecule in a box, at the same cutoff. The PAW datasets are VASP's F_GW_new, H_GW, O_GW_new and Si, whose projectors are applied in real space on slabs. Structures were converged on r²SCAN+rVV10's own forces, to 0.03 eV/Å unless a doubt says otherwise, by our optimiser, in which a learned potential only chooses the next point. Each energy is then a single point from a fresh start, with its total moment held at a whole number. Where a closed shell on a slab had orbitals that polarise easily, or a narrow gap, a start with opposed moments was tried too, and a triplet if that won, if the gap was narrow or, in r²SCAN+rVV10, if one atom had filled and empty levels close together. A molecule with a small gap was tried at other total moments. Other methods began from r²SCAN+rVV10's moments, and on a slab kept an open shell's total. The lowest state is given, and that search can miss a lower one. The values in HSE06-D3(BJ), rev-vdW-DF2 and RPBE are such single points on r²SCAN+rVV10's structures, and not those methods' own minima or saddles. RPBE has no dispersion term, so can put a state that dispersion binds, as it does a large adsorbed molecule, far too high. Short launches in RPBE start each run, seed its spins, and print the charges of r²SCAN+rVV10's orbitals, which they then hold still. Their energies and forces, of which VASP can warn, aren't used. HSE06's exact exchange is on VASP's coarser grid (PRECFOCK = Fast), which by an estimate puts about 1% of such cases off by 0.02 to 0.05 eV, or over 10% of a small value.", "search": "Paths were searched with the potential PET-MAD (PET-MAD-S 1.6, learned from r²SCAN without spin), with D3(BJ) added. From 1 choice of reacting atoms it relaxed 104 poses with the bonds half made, tried to climb from 11 of them to saddles, and drove the bonds from 10 other starts, and found 8 paths, repeats included. 3 of the lowest paths were then tried in DFT. The record gives one that runs downhill from the gas if there is one, and otherwise the lowest, preferring those without side reactions. Each saddle has a negative curvature in DFT, and was followed down on both sides. A lower path, or another reaction altogether, may exist. Any barrier between the gas and the path's start wasn't searched for in DFT. Beside those counts, a second search from 26 new starts, with another learned potential, offered DFT one further path. The lowest product was also sought by a second search, from new starts.", "zero_point_terms": "They are harmonic, from the vibrations of 11 atoms at and around the reacting bonds, with all the others held. DFT's are from central differences of 0.03 Å, which soften the turning of an X–H, so that a free H₂'s or HF's reads up to about 200i cm⁻¹. "}, "known_errors": ["Where 17 saddles from the same search were set against experiments, mostly for small molecules on silicon and metals, r²SCAN+rVV10's energy from the gas was off by 0.38 eV on average (70% of their mean size), and too low in 16. Against seven measured activation energies of eliminations from silanes, halodisilanes and germanes in the gas, r²SCAN+rVV10 with zero-point terms was off by 0.18 eV on average (8%), and missed our mark on the changes between like reactions (0.28 eV off, or about 100% of their mean size). On those molecules ωB97M-V (7%) and CCSD(T) (5%) met our marks. The highest step of one atom's removal didn't predict the measured activation energies of eight whole etches of Si and SiO₂, and missed our mark. Three of those, all by halogens or their atoms, had a stage for which no path to a stable product was found, and the other five were off by 0.8 eV on average (about 80%). These checks, and any counts of repeated searches, are from calculations in our DFT code, another code. The quickest 26 of 28 steps that were searched afresh in both codes had the same sort of outcome, though in one a search found only a part of the path. Their r²SCAN+rVV10 barriers and other energies differed by a mean 0.018 eV (under 2%), and by at most 0.05 eV but for two reaction energies (0.13 and 0.28 eV), whose searches probably found different products. The other 2 weren't compared.", "In a random 44 steps with a whole barrier, a harder search from another seed moved that by a mean 0.04 eV (3%), and lowered no highest saddle by over 0.05 eV, but in two it found only a barrier 0.3 or 0.5 eV (5 or 48%) higher. Of eight with a partial or stray path, it lowered one by 1.05 eV (75% of those barriers' mean). Of 11 with no barrier, it gave a saddle in one. ", "Energies are electronic ones, extrapolated to no smearing, with no zero-point, thermal or entropy terms and no spin–orbit coupling. They hold for this slab and coverage, and the slab's size wasn't varied for this case.", "A surface that earlier steps prepared may not be in its lowest form. ", "The earlier steps leave the group in a pit, where its neighbours' new atoms can press on it, and its leaving relieves that strain. "], "doubts": ["The full, ordered layer is an idealised ending.", "In the surface before the step F74 lies 2.4 Å under Si46, where it may not get directly from the gas.", "Some of these results are doubtful; see the notes after them."], "reacting_bonds": {"mechanism_searched": "The reacting Si atom gains OH, and the Si atom from which it parts gains H.", "site_and_mechanism": "directly", "bonds_to_form": ["Si46–O77", "Si43–H78"], "bonds_to_break": ["O77–H78", "Si46–Si43"]}, "outcome": "Two saddles were found on the path.", "values": [{"quantity": "barrier", "definition": "The energy of saddle 1 less that of the adsorbed complex. It's the path's largest rise from a minimum to a later saddle. The path itself starts 0.28 eV above the latter, and no barrier between those two was calculated. Another of the path's saddles or minima, which is less sure or has reacted further, would give 0.56 eV in rev-vdW-DF2 and 0.71 eV in RPBE.", "eV": {"r²SCAN+rVV10": 0.58, "HSE06-D3(BJ)": 0.5, "rev-vdW-DF2": 0.5, "RPBE": 0.59}}, {"quantity": "saddle's energy from the gas", "definition": "The energy of saddle 1 less that of the reactants apart. It's negative where the saddle lies below the gas's level.", "eV": {"r²SCAN+rVV10": 0.14, "HSE06-D3(BJ)": 0.19, "rev-vdW-DF2": 0.13, "RPBE": 0.73}}, {"quantity": "reverse barrier", "definition": "The energy of saddle 1 less that of the path's end. It's the largest such rise on the way back from the path's end.", "eV": {"r²SCAN+rVV10": 2.14, "HSE06-D3(BJ)": 2.11, "rev-vdW-DF2": 1.97, "RPBE": 2.59}}, {"quantity": "largest rise", "definition": "Each method's own largest rise from one state to a later one, between the reactants and the products, among the states that it calculated. In r²SCAN+rVV10 it's from the adsorbed complex to saddle 1.", "eV": {"r²SCAN+rVV10": 0.58, "HSE06-D3(BJ)": 0.5, "rev-vdW-DF2": 0.56, "RPBE": 0.73}}, {"quantity": "adsorption energy", "definition": "The energy of the adsorbed complex less that of the reactants apart. It's negative where the gas binds, before it reacts. Only places near the reacting sites were searched.", "eV": {"r²SCAN+rVV10": -0.45, "HSE06-D3(BJ)": -0.31, "rev-vdW-DF2": -0.37, "RPBE": 0.15}}, {"quantity": "reaction energy", "definition": "The energy of the products apart less that of the reactants apart. It's negative where the step releases energy. The surface after was relaxed from this path's end, and may not be in its lowest form.", "eV": {"r²SCAN+rVV10": -1.53, "HSE06-D3(BJ)": -1.52, "rev-vdW-DF2": -1.46, "RPBE": -2.05}}, {"quantity": "reaction energy before anything leaves", "definition": "The energy of the path's end less that of the reactants apart.", "eV": {"r²SCAN+rVV10": -2.0, "HSE06-D3(BJ)": -1.93, "rev-vdW-DF2": -1.84, "RPBE": -1.85}}, {"quantity": "desorption energy of what leaves", "definition": "The energy of the products apart less that of the path's end. It includes the surface's relaxation afterwards, and no barrier to it was searched for.", "eV": {"r²SCAN+rVV10": 0.47, "HSE06-D3(BJ)": 0.41, "rev-vdW-DF2": 0.38, "RPBE": -0.2}}], "notes": ["Where two minima follow each other on the path, the saddle between them wasn't located. They can differ in conformation or in bonding.", "A separate search over sites and conformers found no product of this equation alone that lies more than 0.05 eV below this path's.", "No rate is given, since the barrier or the vibrations that were calculated don't support one."], "states": {"about": "All of these are r²SCAN+rVV10's, unless a key names another method. An atom's number is its place in the cell, and a bonded neighbour is any atom within about 1.3 times the sum of the covalent radii, which at a saddle can be a mere contact. Energies count from the surface before the step, with any arriving gas far away. An imaginary wavenumber is from DFT's curvature along a direction that the optimiser's model gave, so its size is roughly a lower limit. Stiff vibrations are the harmonic ones above 1300 cm⁻¹, of the atoms around the reacting bonds alone. A slab's gap and edges are those of the whole thin slab at its k-points, surface states and underside included, so they aren't the material's own. Those points omit Γ, so they can overstate even the slab's gap, and serve only to compare states. Where a molecule has no bound empty level, its LUMO is a state of its box. The dipole is the whole cell's, and is positive where its positive end is on top. Bader's charges are left out where their basins were doubtful, and on a slab with covalent bonds between like atoms, where their signs can mislead. Hirshfeld's are on another scale, and are usually several times smaller. ", "in_order": [{"state": "the surface before the step", "is": "a minimum", "lengths_Å": {"Si46–Si43": 2.37}, "bonded_neighbours_Å": {"Si43": "Si52 2.34, Si47 2.34, Si46 2.37, Si28 2.47", "Si46": "F64 1.58, F75 1.58, F73 1.58, Si43 2.37"}, "hirshfeld_charges_e": {"Si43": 0.0, "Si46": 0.47}, "gap_eV": {"r²SCAN+rVV10": 1.5, "HSE06-D3(BJ)": 1.94}, "band_edges_from_the_vacuum_eV": {"r²SCAN+rVV10": {"highest_filled": -7.06, "lowest_empty": -5.55}, "HSE06-D3(BJ)": {"highest_filled": -7.45, "lowest_empty": -5.51}}, "dipole_e_Å": -1.27}, {"state": "the arriving gas", "is": "a molecule of H₂O", "lengths_Å": {"O77–H78": 0.96}, "stiff_vibrations_per_cm": [1629, 3778, 3882], "bonded_neighbours_Å": {"O77": "H78 0.96, H79 0.96", "H78": "O77 0.96"}, "hirshfeld_charges_e": {"O77": -0.31, "H78": 0.15}, "homo_lumo_gap_eV": {"r²SCAN+rVV10": 7.19, "HSE06-D3(BJ)": 7.95}}, {"state": "the adsorbed complex", "is": "a minimum off the path, the lowest that was found with the gas whole, which may lie at another site", "energy_eV": -0.45, "lengths_Å": {"O77–H78": 0.96, "H78–F65": 2.13, "H79–F70": 2.13}, "stiff_vibrations_per_cm": [1583, 3741, 3845], "bonded_neighbours_Å": {"F65": "Si47 1.62", "F70": "Si52 1.61", "O77": "H79 0.96, H78 0.96", "H78": "O77 0.96", "H79": "O77 0.96"}, "hirshfeld_charges_e": {"F65": -0.16, "F70": -0.16, "O77": -0.25, "H78": 0.16, "H79": 0.16}, "gap_eV": {"r²SCAN+rVV10": 1.53, "HSE06-D3(BJ)": 1.96}, "dipole_e_Å": -0.88}, {"state": "the path's start", "is": "a minimum", "energy_eV": -0.16, "lengths_Å": {"Si46–O77": 2.0, "Si43–H78": 3.5, "O77–H78": 0.97, "Si46–Si43": 2.43}}, {"state": "saddle 1", "is": "a saddle", "energy_eV": 0.14, "lengths_Å": {"Si46–O77": 1.82, "Si43–H78": 3.3, "O77–H78": 0.99, "Si46–Si43": 3.02}, "angles_deg": {"H78–O77–Si46": 119, "Si43–Si46–O77": 88, "O77–H78–Si43": 91, "Si46–Si43–H78": 45}, "stiff_vibrations_per_cm": [1637, 3305, 3406], "bonded_neighbours_Å": {"Si43": "Si52 2.31, Si47 2.33, Si28 2.44", "Si46": "F75 1.58, F64 1.59, F73 1.61, F76 1.96, O77 1.82", "O77": "H79 0.98, H78 0.99, Si46 1.82", "H78": "O77 0.99"}, "hirshfeld_charges_e": {"Si43": -0.09, "Si46": 0.54, "O77": -0.15, "H78": 0.15}, "gap_eV": {"r²SCAN+rVV10": 1.33, "HSE06-D3(BJ)": 1.73}, "dipole_e_Å": -0.98, "other_bonds_since_the_reactants": "Si46–F76 formed"}, {"state": "intermediate 1", "is": "a minimum", "energy_eV": -0.68, "lengths_Å": {"Si46–O77": 2.17, "Si43–H78": 4.18, "O77–H78": 0.97, "Si46–Si43": 4.35}, "stiff_vibrations_per_cm": [1645, 3694, 3764], "bonded_neighbours_Å": {"Si43": "Si52 2.32, Si28 2.34, Si47 2.41", "Si46": "F75 1.57, F64 1.59, F76 1.59, F73 1.60, O77 2.17", "O77": "H78 0.97, H79 0.97, Si46 2.17", "H78": "O77 0.97"}, "hirshfeld_charges_e": {"Si43": 0.03, "Si46": 0.6, "O77": -0.2, "H78": 0.15}, "gap_eV": {"r²SCAN+rVV10": 0.95, "HSE06-D3(BJ)": 1.32}, "dipole_e_Å": -1.2, "other_bonds_since_the_reactants": "Si46–F76 formed, and Si45–F76 parted"}, {"state": "intermediate 2", "is": "a minimum", "energy_eV": -0.38, "lengths_Å": {"Si46–O77": 1.68, "Si43–H78": 3.02, "O77–H78": 1.03, "Si46–Si43": 4.59}}, {"state": "saddle 2", "is": "a saddle", "energy_eV": -0.19, "lengths_Å": {"Si46–O77": 1.69, "Si43–H78": 2.37, "O77–H78": 1.01, "Si46–Si43": 4.55}, "angles_deg": {"H78–O77–Si46": 121, "Si43–Si46–O77": 31, "O77–H78–Si43": 141, "Si46–Si43–H78": 16}, "imaginary_wavenumber_per_cm": 320, "stiff_vibrations_per_cm": [1553, 2686, 3044], "bonded_neighbours_Å": {"Si43": "Si28 2.30, Si52 2.31, Si47 2.33", "Si46": "F73 1.55, F64 1.55, F75 1.55, O77 1.69", "O77": "H78 1.01, H79 1.03, Si46 1.69", "H78": "O77 1.01"}, "hirshfeld_charges_e": {"Si43": -0.13, "Si46": 0.72, "O77": -0.12, "H78": 0.14}, "gap_eV": {"r²SCAN+rVV10": 1.2, "HSE06-D3(BJ)": 1.56}, "dipole_e_Å": -0.47}, {"state": "the path's end", "is": "a minimum", "energy_eV": -2.0, "lengths_Å": {"Si46–O77": 1.62, "Si43–H78": 1.47, "O77–H78": 2.59, "Si46–Si43": 4.52}, "stiff_vibrations_per_cm": [2341, 3748], "bonded_neighbours_Å": {"Si43": "H78 1.47, Si47 2.32, Si28 2.32, Si52 2.33", "Si46": "F75 1.56, F64 1.57, F73 1.57, O77 1.62", "O77": "H79 0.97, Si46 1.62", "H78": "Si43 1.47"}, "hirshfeld_charges_e": {"Si43": 0.04, "Si46": 0.64, "O77": -0.28, "H78": -0.08}, "gap_eV": {"r²SCAN+rVV10": 1.47, "HSE06-D3(BJ)": 1.9}, "dipole_e_Å": -1.29}, {"state": "the surface after the step", "is": "a minimum", "lengths_Å": {"Si43–H78": 1.47}, "stiff_vibrations_per_cm": [2315], "bonded_neighbours_Å": {"Si43": "H78 1.47, Si52 2.32, Si47 2.32, Si28 2.34", "H78": "Si43 1.47"}, "hirshfeld_charges_e": {"Si43": 0.04, "H78": -0.07}, "gap_eV": {"r²SCAN+rVV10": 1.47, "HSE06-D3(BJ)": 1.91}, "band_edges_from_the_vacuum_eV": {"r²SCAN+rVV10": {"highest_filled": -6.88, "lowest_empty": -5.41}, "HSE06-D3(BJ)": {"highest_filled": -7.26, "lowest_empty": -5.35}}, "dipole_e_Å": -1.17}, {"state": "the leaving gas", "is": "a molecule of SiHOF₃", "lengths_Å": {"Si46–O77": 1.6}, "stiff_vibrations_per_cm": [3871], "bonded_neighbours_Å": {"Si46": "F64 1.56, F75 1.57, F73 1.57, O77 1.60", "O77": "H79 0.96, Si46 1.60"}, "hirshfeld_charges_e": {"Si46": 0.65, "O77": -0.29}, "homo_lumo_gap_eV": {"r²SCAN+rVV10": 8.53, "HSE06-D3(BJ)": 9.32}}]}, "structures": {"about": "Positions in Å of the reacting groups and the atoms that hold them, with the vacuum along +z. The minima and saddles are r²SCAN+rVV10's. The slab is periodic in its plane, so two bonded atoms may be printed a cell apart.", "the path's start": "Si28 1.99 5.53 11.67; Si43 1.80 5.60 14.19; Si46 3.04 5.21 16.25; Si47 1.72 7.91 14.56; Si52 -0.15 4.37 14.53; F64 2.28 5.89 17.47; F73 3.99 6.54 15.96; F75 4.29 4.26 16.51; F76 2.95 3.17 14.50; O77 2.01 3.63 16.91; H78 1.07 3.77 17.08; H79 2.14 2.72 16.59", "saddle 1": "Si28 1.95 5.52 11.62; Si43 1.95 5.40 14.05; Si46 3.33 4.46 16.57; Si47 1.81 7.68 14.54; Si52 -0.13 4.46 14.44; F64 2.56 5.67 17.25; F73 4.56 5.28 15.91; F75 4.16 3.67 17.66; F76 3.75 3.03 15.29; O77 1.88 3.42 16.89; H78 0.98 3.81 16.78; H79 1.88 2.45 16.74", "saddle 2": "Si28 1.90 5.53 11.38; Si43 2.07 5.27 13.65; Si46 3.26 5.25 18.04; Si47 2.05 7.47 14.42; Si52 0.02 4.49 14.38; F64 1.89 5.72 18.58; F73 4.23 6.42 17.75; F75 3.94 4.20 18.96; F76 4.35 3.20 15.00; O77 2.91 4.39 16.63; H78 2.25 4.75 15.96; H79 3.61 3.93 16.04", "the path's end": "Si28 1.87 5.57 11.34; Si43 1.86 5.46 13.66; Si46 2.25 4.08 17.94; Si47 2.14 7.61 14.52; Si52 -0.07 4.47 14.50; F64 1.66 5.48 18.31; F73 3.47 3.82 18.89; F75 1.16 2.99 18.18; F76 4.64 3.42 14.32; O77 2.70 3.99 16.39; H78 2.95 4.50 13.86; H79 3.52 4.43 16.12"}, "notes_on_the_results": {"doubts": ["By intermediate 1, Si45–F76 parted too. The equation doesn't show that, and the energies include it."]}, "run_times": ["search for the lowest product with the learned potential PET-MAD and D3(BJ), 4 runs (74 to 79 atoms): 144 to 237 s each on 16 vCPUs (AMD EPYC, Intel Xeon).", "r²SCAN+rVV10 relaxation in VASP, with the learned potential PET-MAD choosing the steps (72 atoms): 575 s on 16 vCPUs (AMD EPYC).", "r²SCAN+rVV10 single point in VASP, after a rough start in RPBE, 23 runs (72 to 79 atoms): 255 to 1,493 s each on 32 vCPUs (AMD EPYC, Intel Xeon).", "r²SCAN+rVV10 relaxation of a molecule in VASP, with the learned potential PET-MAD choosing the steps, 4 runs (2 to 6 atoms): 79 to 136 s each on 8 vCPUs (AMD EPYC).", "r²SCAN+rVV10 single point of a molecule in VASP, after a rough start in RPBE, 4 runs (2 to 6 atoms): 91 to 126 s each on 8 vCPUs (AMD EPYC).", "r²SCAN+rVV10 relaxation in VASP, with the learned potential PET-MAD choosing the steps, 16 runs (73 to 79 atoms): 238 to 1,029 s each on 32 vCPUs (AMD EPYC, Intel Xeon).", "relaxations with the learned potential PET-MAD and D3(BJ) (76 atoms): 136 s on 8 vCPUs (AMD EPYC).", "search for the step's paths with the learned potential PET-MAD and D3(BJ) (79 atoms): 1,807 s on 16 vCPUs (Intel Xeon).", "starts for a second search with the learned potential PET-MAD and D3(BJ) (79 atoms): 127 s on 8 vCPUs (AMD EPYC).", "searches for saddles and their ends with a learned potential, and not DFT (79 atoms): 53 s on one shared H100.", "single points on a second search's paths with the learned potential PET-MAD and D3(BJ) (79 atoms): 59 s on 4 vCPUs (AMD EPYC).", "r²SCAN+rVV10 search for saddles and their ends in VASP, with the learned potential PET-MAD choosing the steps (79 atoms): 11,039 s on 32 vCPUs (Intel Xeon).", "first guesses at the step's saddles with the learned potential PET-MAD and D3(BJ) (79 atoms): 139 s on 16 vCPUs (Intel Xeon).", "relaxations with a learned potential, and not DFT (73 atoms): 19 s on one shared H100.", "checks of the proposed structures with the learned potential PET-MAD and D3(BJ) (79 atoms): 41 s on 8 vCPUs (AMD EPYC).", "rev-vdW-DF2 single point of a molecule in VASP, after a rough start in RPBE, 2 runs (3 to 6 atoms): 34 to 38 s each on 8 vCPUs (AMD EPYC, Intel Xeon).", "RPBE single point of a molecule in VASP, after a rough start in RPBE, 2 runs (3 to 6 atoms): 19 to 20 s each on 8 vCPUs (AMD EPYC, Intel Xeon).", "HSE06-D3(BJ) single point of a molecule in VASP, after a rough start in RPBE, 2 runs (3 to 6 atoms): 25 to 29 s each on 8 vCPUs (AMD EPYC, Intel Xeon).", "rev-vdW-DF2 single point in VASP, after a rough start in RPBE, 7 runs (73 to 79 atoms): 178 to 891 s each on 16 vCPUs (AMD EPYC, Intel Xeon).", "RPBE single point in VASP, after a rough start in RPBE, 7 runs (73 to 79 atoms): 159 to 577 s each on 16 vCPUs (AMD EPYC, Intel Xeon).", "HSE06-D3(BJ) single point in VASP, after a rough start in RPBE, 7 runs (73 to 79 atoms): 621 to 7,905 s each on 32 vCPUs (AMD EPYC, Intel Xeon).", "r²SCAN+rVV10 force constants by finite differences in VASP, 7 runs (73 to 79 atoms): 2,428 to 10,027 s each on 32 vCPUs (AMD EPYC, Intel Xeon).", "r²SCAN+rVV10 force constants by finite differences in VASP, 2 runs (3 to 6 atoms): 425 to 796 s each on 8 vCPUs (AMD EPYC, Intel Xeon)."]}